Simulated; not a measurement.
{"formula": "Zr4O5N2", "space_group": "I4cm", "property": "second-order optical susceptibility", "method": {"name": "r²SCAN perturbation theory to third order, for the electrons at low frequency with the ions held", "program": "The DFT code, with our own scripts for the figures over directions", "known_error": "In our tests on 17 crystals with gaps over 1.5 eV in r²SCAN, a main entry was typically 15% from the one measured with infrared light and at worst 3 times it, in NaNO₂, and small entries were far rougher."}, "notes": ["The response has local fields but no excitons, and keeps r²SCAN's own gap, which is about 2.8 eV on its k-mesh, though a mesh can miss the band edges.", "d is half of χ⁽²⁾, in Voigt's notation with x, y and z along a, b and c. Symmetry, and Kleinman's at low frequency, gives the entries that aren't listed, and all change sign in the inverted crystal.", "A powder's d is Kurtz and Perry's root mean square over orientations, which ignores phase matching. The largest d is a size, without its sign.", "Miller's ratio is the powder's d over the cube of the mean linear susceptibility.", "The remaining notes are on the crystal's structure and ground state.", "The gap in r²SCAN is typically 20 to 30% too narrow, by our tests."], "caution": "The crystal's structure or ground state is in some doubt; see the notes after the results.", "values": {"powder_d_pm_per_V": 2.11, "largest_d_with_pump_and_harmonic_polarised_alike_pm_per_V": 2.63, "light_polarised_for_that_d": "at θ = 36° from z, at any φ", "d_pm_per_V": {"d33": 2.48, "d31": 1.57}, "refractive_indices_for_light_polarised": {"across c": 2.445, "along c": 2.443}, "miller_ratio_pm_per_V": 0.017}, "structure": {"cell": {"a": 10.21, "c": 10.089}, "sites": [["Zr", "4a", 0, 0, 0], ["Zr", "4b", 0.5, 0, 0.0346], ["Zr", "8c", 0.229, 0.729, 0.0233], ["Zr", "16d", 0.0297, 0.2443, 0.2508], ["O", "8c", 0.122, 0.622, 0.1802], ["O", "16d", 0.1036, 0.137, 0.6262], ["O", "16d", 0.1169, 0.1495, 0.8808], ["N", "8c", 0.1105, 0.6105, 0.8914], ["N", "8c", 0.1365, 0.6365, 0.6127]], "relaxed_in": "r²SCAN", "starting_structure": "a calculated one from the Materials Project"}, "ground_state": {"method": "r²SCAN", "program": "dft", "energy_above_hull_meV_per_atom": 1, "magnetic_order": "none"}, "notes_on_the_results": {"notes": ["The remaining notes are on the crystal's structure and ground state.", "Learned potentials relaxed some other structures of this formula and put them higher, and DFT didn't calculate them, so one may still be lower."]}, "run_times": {"this_property": ["r²SCAN DFPT Raman tensors and χ⁽²⁾ with their ground state (44 atoms, 3×3×3 k-mesh, further k-points of its own for the field's response): 4.7 min on 16 vCPUs (Intel Xeon)."]}}